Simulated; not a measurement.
{"material": "Pt(111) on LaInO₃(100) (orthorhombic perovskite structure)", "family": "metal films on oxides and halides", "design": {"metal": "Pt(111)", "substrate": "LaInO3(100)"}, "interface": "Pt(111) on LaInO₃(100) (orthorhombic perovskite structure)", "metal_structure": "fcc", "model": "A clean film on a clean face, at 0 K. It is strained to a common cell with at least six of its atoms to a layer, and never to a smaller one or a multiple of that, even where the two lattices match, so it usually meets the face at many different sites. The work of adhesion is the work to part them, or twice the metal's surface energy if that is less. The contact angle follows from it by the Young–Dupré equation.", "method": "r²SCAN+rVV10 with PAW at 450 eV, in the DFT code. The learned potential PET-MAD searched for the face's reconstruction and the film's placing, and DFT relaxed the lowest that it found, with the ceramic's lower half held and the film's outer layers rigid. There is no dipole correction. Each material's crystal and surface energy, and an insulator's band edges, were calculated once beforehand, and aren't among this design's timed runs.", "check_against_measurements": {"summary": "The work of adhesion was compared with published wetting, mostly read at second hand (Harding 1970, Ogino 1973, Li 1992, Gladkikh 2015, and others). Nearly all is of liquid drops, whose works were divided by 0.78, the median ratio of the liquids' measured tensions to the calculated surface energies. On 46 pairs, changes were 0.73 J/m² off, against 0.84 for predicting none, but changes of substrate alone were no better than predicting none, and Fe, Co and Ni on silica came out about 1 J/m² too low. So the least change is supported only for a change of metal. A single contact angle, fitted to all pairs, does better, at 0.60. Pairs that reacted in the laboratory were left out, though some are allowed here, such as Ti on MgO. The angle was not scored, and the height and the barrier are unchecked. Three pairs that were found later, on Y₂O₃ and BaTiO₃, were missed by 0.4 to 0.6 J/m², and leave those figures nearly as they are. Only 16 of the listed crystals were compared, so the rest are unchecked, as are films of Sb, Bi and compounds.", "properties": {"work of adhesion": {"bar": "missed, with an error in a change of 0.73 J/m² where at most 0.45 was allowed, and 73% of signs right where 80% were needed", "least_change_taken_as_resolved": "0.8 J/m²"}}, "failed": {"a work of adhesion's change between two substrates": "an error in a change of 0.68 J/m², against a bar of 0.45 and 0.60 for predicting no change"}}, "work_of_adhesion_J_per_m2": 1.69, "work_to_part_J_per_m2": 1.69, "work_to_part_before_sides_relax_J_per_m2": 2.11, "work_to_part_by_PET_MAD_J_per_m2": 1.23, "given_back_as_sides_relax_J_per_m2": {"film": 0.08, "ceramic": 0.33}, "contact_angle_degrees": 101, "metal_surface_energy_J_per_m2": 2.1, "ceramic_surface_energy_mean_of_both_faces_J_per_m2": 1.37, "first_layer_above_highest_ceramic_atom_angstrom": 1.97, "first_layer_to_nearest_ceramic_atom": {"Pt–O": {"least_angstrom": 2.03, "mean_angstrom": 2.89, "film_atoms": 14, "film_atoms_near_the_least": 4, "near_means_within_angstrom": 0.35}, "Pt–La": {"least_angstrom": 3.03, "mean_angstrom": 3.64, "film_atoms": 14, "film_atoms_near_the_least": 2, "near_means_within_angstrom": 0.35}, "Pt–In": {"least_angstrom": 2.81, "mean_angstrom": 3.41, "film_atoms": 14, "film_atoms_near_the_least": 4, "near_means_within_angstrom": 0.35}}, "in_the_top_angstrom_of_a_cell_of_the_bare_face": "3 O, 1 La and 2 In", "area_angstrom2": 94.0, "film_principal_strains": [0.0543, -0.0458], "angle_as_laid_between_film_shortest_in_plane_bond_and_face_shortest_repeat_degrees": 0.0, "k_mesh": [5, 2, 1], "electron_barrier_with_HSE06_edges_eV": 2.36, "ceramic_HSE06_gap_on_its_mesh_eV": 4.39, "barrier_range_over_the_middle_atoms_eV": 0.32, "barrier_definition": "The bulk's HSE06 conduction edge, lined up on the electrostatic potential at the slab's middle atoms, less the slab's r²SCAN+rVV10 Fermi level. The range is the span of those atoms' line-ups. That span is between single sites of a thin, relaxed slab, and isn't the mean's error. In 173 test designs the innermost atoms alone moved the mean by at most about 0.25 eV.", "bulk_HSE06_and_r2SCAN_edges_seconds_on_16_CPUs": 162, "crystals": ["LaInO₃ is indexed in Pnma, with a = 5.934 Å, b = 8.219 Å, c = 5.718 Å, as DFT relaxed it. It started from the Crystallography Open Database's entry 2013696, which PET-MAD relaxed first."], "structure_relaxed_by_PET_MAD": {"cell_angstrom": [[0.0, 5.718, 0.0], [-16.438, 0.0, 0.0], [0.0, 0.0, 30.536]], "elements": ["O", "O", "O", "O", "La", "La", "O", "O", "In", "In", "In", "In", "O", "O", "La", "La", "O", "O", "O", "O", "O", "O", "O", "O", "La", "La", "O", "O", "In", "In", "In", "In", "O", "O", "La", "La", "O", "O", "O", "O", "O", "O", "O", "O", "La", "La", "O", "O", "In", "In", "In", "In", "O", "O", "La", "La", "O", "O", "O", "O", "O", "O", "O", "O", "La", "La", "O", "O", "In", "In", "In", "In", "O", "O", "La", "La", "O", "O", "O", "O", "Pt", "Pt", "Pt", "Pt", "Pt", "Pt", "Pt", "Pt", "Pt", "Pt", "Pt", "Pt", "Pt", "Pt", "Pt", "Pt", "Pt", "Pt", "Pt", "Pt", "Pt", "Pt", "Pt", "Pt", "Pt", "Pt", "Pt", "Pt", "Pt", "Pt", "Pt", "Pt", "Pt", "Pt", "Pt", "Pt", "Pt", "Pt", "Pt", "Pt", "Pt", "Pt", "Pt", "Pt", "Pt", "Pt", "Pt", "Pt", "Pt", "Pt", "Pt", "Pt", "Pt", "Pt", "Pt", "Pt"], "positions_angstrom": [[-4.254, 1.949, 5.5], [-12.473, 1.949, 5.5], [-8.079, 1.949, 5.5], [-16.298, 1.949, 5.5], [-2.056, 2.728, 6.146], [-10.276, 2.728, 6.146], [-6.166, 5.07, 6.036], [-14.385, 5.07, 6.036], [-16.324, 0.088, 6.436], [-8.105, 0.088, 6.436], [-4.227, 0.088, 6.436], [-12.446, 0.088, 6.436], [-2.057, 0.398, 6.503], [-10.276, 0.398, 6.503], [-6.167, 2.8, 6.546], [-14.386, 2.8, 6.546], [-3.632, 4.03, 7.494], [-11.851, 4.03, 7.494], [-0.48, 4.03, 7.493], [-8.699, 4.03, 7.493], [-4.57, 1.062, 8.282], [-12.79, 1.062, 8.282], [-7.757, 1.064, 8.28], [-15.976, 1.064, 8.28], [-2.056, 5.594, 8.975], [-10.276, 5.594, 8.975], [-6.165, 3.534, 9.017], [-14.384, 3.534, 9.017], [-16.404, 2.884, 9.302], [-8.184, 2.884, 9.302], [-4.146, 2.883, 9.303], [-12.365, 2.883, 9.303], [-2.055, 2.26, 9.425], [-10.274, 2.26, 9.425], [-6.165, 0.092, 9.75], [-14.384, 0.092, 9.75], [-3.622, 4.599, 10.513], [-11.841, 4.599, 10.513], [-0.487, 4.599, 10.513], [-8.706, 4.599, 10.513], [-4.611, 1.768, 11.13], [-12.812, 1.766, 11.121], [-7.73, 1.769, 11.137], [-15.936, 1.768, 11.111], [-2.062, 2.99, 12.039], [-10.265, 2.971, 12.056], [-6.165, 5.111, 12.131], [-14.38, 5.132, 12.145], [-0.014, 0.046, 12.281], [-8.225, 0.023, 12.305], [-4.107, 0.03, 12.288], [-12.308, 0.036, 12.297], [-2.064, 0.66, 12.457], [-10.263, 0.647, 12.527], [-6.156, 2.767, 12.703], [-14.387, 2.778, 12.673], [-3.694, 4.009, 13.462], [-11.87, 4.026, 13.49], [-0.446, 4.036, 13.456], [-8.639, 3.996, 13.491], [-4.554, 1.178, 14.112], [-12.82, 1.231, 14.05], [-7.714, 1.178, 14.095], [-15.977, 1.242, 14.049], [-2.075, 5.734, 14.854], [-10.257, 5.684, 14.933], [-6.124, 3.35, 15.081], [-14.412, 3.39, 15.049], [-0.061, 2.919, 15.358], [-8.25, 2.836, 15.392], [-4.042, 2.868, 15.399], [-12.287, 2.876, 15.364], [-2.051, 2.322, 15.124], [-10.271, 2.283, 15.163], [-6.138, 5.672, 15.437], [-14.402, 5.722, 15.369], [-3.796, 4.836, 16.2], [-12.189, 4.916, 16.132], [-0.275, 4.952, 16.112], [-8.363, 4.849, 16.17], [-3.332, 1.901, 18.155], [-3.361, 4.765, 18.183], [-5.665, 3.319, 18.266], [-7.959, 1.976, 18.041], [-5.664, 6.272, 18.324], [-7.998, 4.838, 18.173], [-10.268, 3.402, 18.252], [-12.576, 2.074, 18.011], [-10.278, 6.384, 18.266], [-12.528, 4.92, 18.133], [-14.833, 3.531, 18.185], [-0.713, 2.208, 18.055], [-14.876, 6.502, 18.223], [-0.674, 5.023, 18.1], [-1.744, 1.341, 20.456], [-1.756, 4.221, 20.384], [-4.108, 3.073, 20.538], [-6.497, 1.896, 20.556], [-4.097, 5.925, 20.545], [-6.496, 4.743, 20.495], [-8.806, 3.439, 20.525], [-11.155, 2.176, 20.529], [-8.8, 6.306, 20.526], [-11.132, 5.033, 20.515], [-13.456, 3.768, 20.481], [-15.824, 2.512, 20.511], [-13.463, 6.606, 20.513], [-15.828, 5.362, 20.512], [-0.21, 1.255, 22.769], [-0.21, 4.114, 22.769], [-2.558, 2.889, 22.769], [-4.907, 1.663, 22.769], [-2.558, 5.748, 22.769], [-4.907, 4.522, 22.769], [-7.255, 3.297, 22.769], [-9.604, 2.072, 22.769], [-7.255, 6.156, 22.769], [-9.604, 4.931, 22.769], [-11.952, 3.705, 22.769], [-14.3, 2.48, 22.769], [-11.952, 6.564, 22.769], [-14.3, 5.339, 22.769], [-3.341, 1.527, 25.036], [-3.341, 4.386, 25.036], [-5.69, 3.161, 25.036], [-8.038, 1.936, 25.036], [-5.69, 6.02, 25.036], [-8.038, 4.794, 25.036], [-10.386, 3.569, 25.036], [-12.735, 2.344, 25.036], [-10.386, 6.428, 25.036], [-12.735, 5.203, 25.036], [-15.083, 3.978, 25.036], [-0.993, 2.752, 25.036], [-15.083, 6.836, 25.036], [-0.993, 5.611, 25.036]]}, "structure_relaxed_by_DFT": {"cell_angstrom": [[0.0, 5.718, 0.0], [-16.438, 0.0, 0.0], [0.0, 0.0, 30.536]], "elements": ["O", "O", "O", "O", "La", "La", "O", "O", "In", "In", "In", "In", "O", "O", "La", "La", "O", "O", "O", "O", "O", "O", "O", "O", "La", "La", "O", "O", "In", "In", "In", "In", "O", "O", "La", "La", "O", "O", "O", "O", "O", "O", "O", "O", "La", "La", "O", "O", "In", "In", "In", "In", "O", "O", "La", "La", "O", "O", "O", "O", "O", "O", "O", "O", "La", "La", "O", "O", "In", "In", "In", "In", "O", "O", "La", "La", "O", "O", "O", "O", "Pt", "Pt", "Pt", "Pt", "Pt", "Pt", "Pt", "Pt", "Pt", "Pt", "Pt", "Pt", "Pt", "Pt", "Pt", "Pt", "Pt", "Pt", "Pt", "Pt", "Pt", "Pt", "Pt", "Pt", "Pt", "Pt", "Pt", "Pt", "Pt", "Pt", "Pt", "Pt", "Pt", "Pt", "Pt", "Pt", "Pt", "Pt", "Pt", "Pt", "Pt", "Pt", "Pt", "Pt", "Pt", "Pt", "Pt", "Pt", "Pt", "Pt", "Pt", "Pt", "Pt", "Pt", "Pt", "Pt"], "positions_angstrom": [[-4.254, 1.949, 5.5], [-12.473, 1.949, 5.5], [-8.079, 1.949, 5.5], [-16.298, 1.949, 5.5], [-2.056, 2.728, 6.146], [-10.276, 2.728, 6.146], [-6.166, 5.07, 6.036], [-14.385, 5.07, 6.036], [-16.324, 0.088, 6.436], [-8.105, 0.088, 6.436], [-4.227, 0.088, 6.436], [-12.446, 0.088, 6.436], [-2.057, 0.398, 6.503], [-10.276, 0.398, 6.503], [-6.167, 2.8, 6.546], [-14.386, 2.8, 6.546], [-3.632, 4.03, 7.494], [-11.851, 4.03, 7.494], [-0.48, 4.03, 7.493], [-8.699, 4.03, 7.493], [-4.57, 1.062, 8.282], [-12.79, 1.062, 8.282], [-7.757, 1.064, 8.28], [-15.976, 1.064, 8.28], [-2.056, 5.594, 8.975], [-10.276, 5.594, 8.975], [-6.165, 3.534, 9.017], [-14.384, 3.534, 9.017], [-16.404, 2.884, 9.302], [-8.184, 2.884, 9.302], [-4.146, 2.883, 9.303], [-12.365, 2.883, 9.303], [-2.055, 2.26, 9.425], [-10.274, 2.26, 9.425], [-6.165, 0.092, 9.75], [-14.384, 0.092, 9.75], [-3.622, 4.599, 10.513], [-11.841, 4.599, 10.513], [-0.487, 4.599, 10.513], [-8.706, 4.599, 10.513], [-4.609, 1.777, 11.142], [-12.79, 1.776, 11.143], [-7.756, 1.774, 11.154], [-15.944, 1.776, 11.125], [-2.062, 2.989, 11.998], [-10.271, 2.972, 12.004], [-6.17, 5.132, 12.181], [-14.381, 5.15, 12.192], [-0.026, 0.046, 12.268], [-8.243, 0.02, 12.305], [-4.1, 0.031, 12.274], [-12.298, 0.032, 12.298], [-2.068, 0.668, 12.461], [-10.268, 0.657, 12.564], [-6.174, 2.772, 12.666], [-14.381, 2.783, 12.641], [-3.677, 4.023, 13.474], [-11.861, 4.027, 13.5], [-0.465, 4.05, 13.467], [-8.663, 3.997, 13.498], [-4.544, 1.18, 14.105], [-12.819, 1.228, 14.062], [-7.728, 1.182, 14.099], [-16.003, 1.241, 14.047], [-2.078, 5.714, 14.837], [-10.274, 5.669, 14.944], [-6.129, 3.326, 15.078], [-14.423, 3.358, 15.048], [-0.075, 2.918, 15.333], [-8.255, 2.843, 15.385], [-4.039, 2.873, 15.36], [-12.302, 2.877, 15.368], [-2.055, 2.297, 15.19], [-10.282, 2.278, 15.276], [-6.132, 5.664, 15.359], [-14.428, 5.706, 15.294], [-3.815, 4.838, 16.18], [-12.238, 4.928, 16.109], [-0.276, 4.945, 16.106], [-8.341, 4.872, 16.135], [-3.365, 1.929, 18.169], [-3.359, 4.786, 18.154], [-5.684, 3.364, 18.231], [-7.983, 2.021, 18.064], [-5.676, 6.303, 18.282], [-8.024, 4.892, 18.139], [-10.295, 3.449, 18.23], [-12.6, 2.118, 18.052], [-10.308, 6.428, 18.247], [-12.574, 4.963, 18.112], [-14.877, 3.545, 18.138], [-0.746, 2.194, 18.061], [-14.913, 6.527, 18.183], [-0.711, 5.016, 18.084], [-1.764, 1.378, 20.442], [-1.772, 4.262, 20.368], [-4.123, 3.104, 20.499], [-6.498, 1.906, 20.501], [-4.104, 5.952, 20.497], [-6.486, 4.756, 20.435], [-8.802, 3.446, 20.475], [-11.166, 2.179, 20.489], [-8.791, 6.315, 20.476], [-11.127, 5.03, 20.462], [-13.464, 3.761, 20.434], [-15.829, 2.504, 20.465], [-13.46, 6.594, 20.45], [-15.818, 5.352, 20.464], [-0.194, 1.225, 22.702], [-0.194, 4.084, 22.702], [-2.542, 2.858, 22.702], [-4.89, 1.633, 22.702], [-2.542, 5.717, 22.702], [-4.89, 4.492, 22.702], [-7.239, 3.267, 22.702], [-9.587, 2.042, 22.702], [-7.239, 6.126, 22.702], [-9.587, 4.9, 22.702], [-11.935, 3.675, 22.702], [-14.284, 2.45, 22.702], [-11.935, 6.534, 22.702], [-14.284, 5.309, 22.702], [-3.325, 1.497, 24.969], [-3.325, 4.356, 24.969], [-5.673, 3.131, 24.969], [-8.022, 1.906, 24.969], [-5.673, 5.99, 24.969], [-8.022, 4.764, 24.969], [-10.37, 3.539, 24.969], [-12.718, 2.314, 24.969], [-10.37, 6.398, 24.969], [-12.718, 5.173, 24.969], [-15.066, 3.948, 24.969], [-0.977, 2.722, 24.969], [-15.066, 6.806, 24.969], [-0.977, 5.581, 24.969]]}, "run_times": ["search of a film's placings with PET-MAD (136 atoms): 87 s on 16 vCPUs (AMD EPYC).", "r²SCAN+rVV10 relaxation of a slab, 5 runs (56 to 136 atoms): 60 to 634 s each on 16 vCPUs (AMD EPYC, Intel Xeon).", "r²SCAN+rVV10 levels of a slab (136 atoms): 206 s on 16 vCPUs (Intel Xeon)."]}